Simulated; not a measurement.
{"formula": "ZrNi15Ge4", "space_group": "P4/mmm", "property": "plasma frequency and Fermi velocity", "method": {"name": "r²SCAN", "program": "The DFT code and BoltzTraP2 26.3.1", "known_error": "In our tests on 28 metals, its plasma frequencies missed the measured ones by 13% in the median and were mostly too high, most of all in the magnets Fe and FeSn, at 1.7 and 2.6 times the measured."}, "notes": ["BoltzTraP2 interpolated the bands from 588 irreducible k-points. The sums over the Fermi surface are at 300 K, without spin–orbit coupling. The plasma frequency is Drude's, unscreened. All electrons are taken to have one mean free path λ, which isn't calculated. Correlations that make electrons heavier are left out."], "structure": {"cell": {"a": 3.584, "c": 17.724}, "sites": [["Zr", "1a", 0, 0, 0], ["Ni", "1c", 0.5, 0.5, 0], ["Ni", "2e", 0, 0.5, 0.5], ["Ni", "2h", 0.5, 0.5, 0.2064], ["Ni", "2h", 0.5, 0.5, 0.4018], ["Ni", "4i", 0, 0.5, 0.1085], ["Ni", "4i", 0, 0.5, 0.3037], ["Ge", "2g", 0, 0, 0.2059], ["Ge", "2g", 0, 0, 0.4021]], "relaxed_in": "r²SCAN", "starting_structure": "a calculated one from the Alexandria database"}, "values": {"plasma_frequency_eV": 1.76, "rms_fermi_velocity_1e5_m_per_s": 1.57, "resistivity_times_mean_free_path_1e-16_ohm_m2": 29.2, "lowest_plasma_frequency_eV": 1.25, "highest_plasma_frequency_eV": 1.97, "resistivity_times_mean_free_path_along_best_axis_1e-16_ohm_m2": 24.7, "resistivity_times_mean_free_path_along_worst_axis_1e-16_ohm_m2": 46.1}, "ground_state": {"method": "r²SCAN", "program": "dft", "energy_above_hull_meV_per_atom": 18, "magnetic_order": "none"}, "notes_on_the_results": {"notes": ["The plasma frequency is 1.97 eV in the ab plane and 1.25 along c, with a root mean square of 1.76. On their own k-mesh, these sums have 0.55 states per eV and atom at the Fermi level.", "The resistivity times λ is 24.7 × 10⁻¹⁶ Ω m² in the ab plane and 46.1 along c, with a harmonic mean of 29.2."]}, "run_times": {"this_property": ["r²SCAN single point with band energies, 12 runs (20 atoms, 256 k-points): from 16 s (bands at 45 k-points) to 60 s (bands at 255 k-points) on 16 vCPUs (Intel Xeon), summing to 8.1 min.", "BoltzTraP2, band interpolation and Boltzmann transport, 4 runs (20 atoms, 18 bands): from 4 s (45 irreducible k-points) to 8 s (588 irreducible k-points) on 4 vCPUs (AMD EPYC), summing to 20 s.", "Together these used 2.2 vCPU-hours."]}}